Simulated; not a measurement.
{"fragment": "Ti(CH3NCH2)(N(CH3)2)2Cp", "formula": "TiC11H22N3", "abbreviations": {"Cp": "cyclopentadienyl, C5H5"}, "face": "γ-TiAl(110)", "about": "Part of a network of reactions for the thermal atomic layer deposition of TiAl on itself. The slab was cut from the crystal at rev-vdW-DF2's lattice (a = 2.808, c = 4.064 Å), and is 8.4 Å thick, with its lowest 57% of atoms held and Al outermost. Its indices are those of the usual four-atom cell, whose a is √2 times that one. In rev-vdW-DF2 it had the lowest surface energy, by only 1 to 3%, of 8 endings of 5 low-index faces that aren't polar, each in its smallest cell, at chemical potentials midway between those of the film's equilibria with its two neighbouring solids. In rev-vdW-DF2's tests of this slab with Cl, CO and an adatom, a finer k-mesh than the energies' moved an energy of adsorption by up to 0.02 eV (1.3%), a wider cell (where the site was the same) by 0.02 eV (1.4%), and more held layers by 0.09 eV (6.0%), where the percentages are of those energies' mean size. The film is taken to be this form of the crystal, though it may grow in another, or be amorphous. The clean slab has no moment in rev-vdW-DF2, but r²SCAN+rVV10 has a magnetic state that is 5 meV an atom lower, which isn't used.", "method": "Plane-wave PAW DFT. rev-vdW-DF2 made the structures and vibrations, from starts that learned potentials proposed, and r²SCAN+rVV10, optB88-vdW and RPBE are single points on those structures. optB88-vdW is close kin to rev-vdW-DF2, so their agreement shows little, and RPBE has no dispersion, so it binds large fragments too weakly. A star marks what is adsorbed. Each fragment is alone in its cell on a clean face, where a film that grows is crowded and rough. Energies are electronic, with no zero-point energy unless they say so. The slab is Al64Ti48, with its lowest 64 atoms held, in a cell of 1.83 nm² by 27.5 Å, with a dipole correction. Its k-mesh is 2×2 shifted for structures and 2×2 shifted for energies, which are extrapolated from a Gaussian smearing of 0.2 eV. Each energy had a search for lower electronic states. rev-vdW-DF2's also tested for a magnet, and the other methods have spin only where it found one. Free molecules and solids were relaxed in rev-vdW-DF2 too, in cells and meshes of their own, and each method has one cutoff for them and the slab. Atoms count as bonded within 1.22 times the sum of their covalent radii plus 0.1 Å, and hollows of different stacking aren't told apart. Wavenumbers are with the slab held still, so by the reduced mass the stretch of a bond to one of its atoms is too low, by up to about half where that atom is much the lighter.", "search": "The learned potential PET-MAD relaxed 112 starts, which were made by docking it at random sites. It then tried 96 changes to the lowest. Another learned potential relaxed 144 more starts. DFT relaxed 4 of the proposed structures.", "known_errors": ["Against 9 binding energies of H, O and small molecules on Ru, Rh and Ir, derived from measurements, the mean absolute error was 0.33 eV (29% of the mean size) in rev-vdW-DF2, 0.49 (43%) in r²SCAN+rVV10, 0.33 (29%) in optB88-vdW and 0.29 (25%) in RPBE. In rev-vdW-DF2, all of them were too strong. RPBE's error is mostly that of NH₃ and two alkanes, which it binds too weakly or not at all. In rev-vdW-DF2, 7 differences between them of over 0.2 eV (0.61 on average) were 25% off, and 100% had the right sign. So rev-vdW-DF2 missed our pass mark (0.2 eV and 25%, with differences under 50% off and 85% right in sign). Trends between faces are barely tested. No measured case had a halogen, a precursor or a large ligand, or was on Mo or a compound.", "In all 26 whole reactions that were checked against tabulated enthalpies (of metal halides, carbonyls and RuO₄), all four methods put the way from the gaseous precursor to the film too far uphill, by a mean 1.6 to 1.9 eV a molecule (47% to 57% of the mean size). Their spread doesn't show this error, and how it's shared among the steps is unknown.", "A random 75 early fragments were searched again, about three times as hard and from another seed. In rev-vdW-DF2 that found a state over 0.1 eV lower (3% of a mean formation energy) in 6 of them, by at most 0.8 eV. The larger ones among them had had about 50 to 65 starts on PET-MAD, where later ones have 112."], "first_starts_that_became_something_else_on_PET-MAD": {"Ti(CH3NCH2)(N(CH3)2)(Cp)* + N(CH3)2*": 6, "Ti(N(CH3)2)2(Cp)* + CH3NCH2*": 4, "Ti(cyclo[CCHCHCHCH])(CH3NCH2)(N(CH3)2)2* + H*": 4, "Ti(N(CH3)2)2(CH3NCH)(Cp)* + H*": 2}, "formation_energy_eV": {"reaction": "Ti(solid) + 11 CH4(g) + 3 NH3(g) → Ti(CH3NCH2)(N(CH3)2)2(Cp)* + 15.5 H2(g)", "rev-vdW-DF2": 8.68, "r²SCAN+rVV10": 9.94, "optB88-vdW": 8.22, "RPBE": 13.1, "range": "4.88 eV, 49% of their mean size (1.72 eV without RPBE)", "signs": "agree"}, "in_rev-vdW-DF2": {"bonded": "C to 1 Al; N to 1 Al (×2)", "bonds_to_the_slab_Å": {"C2–Al(s)": [2.12], "N14–Al(s)": [2.11], "N23–Al(s)": [2.12]}, "own_bonds_Å": {"Ti1–C2": 2.57, "Ti1–N5": 1.91, "C2–N5": 1.44, "N5–C6": 1.45, "Ti1–N14": 2.15, "C10–N14": 1.48, "N14–C15": 1.48, "Ti1–N23": 2.18, "C19–N23": 1.48, "N23–C24": 1.48, "Ti1–C28": 2.46, "Ti1–C30": 2.46, "C28–C30": 1.41, "Ti1–C32": 2.41, "C30–C32": 1.42, "Ti1–C34": 2.39, "C32–C34": 1.41, "Ti1–C36": 2.41, "C28–C36": 1.42, "C34–C36": 1.42}, "bader_charge_e": -1.18, "bader_charges_e": {"Ti1": 1.81, "C2": -0.24, "N5": -1.1, "C6": 0.33, "C10": 0.29, "N14": -1.29, "C15": 0.27, "C19": 0.27, "N23": -1.3, "C24": 0.28, "C28": -0.11, "C30": -0.14, "C32": -0.14, "C34": -0.12, "C36": -0.15}, "work_function_eV": {"clean": 4.27, "with_it": 3.36}, "largest_move_of_a_slab_atom_Å": 0.36, "poses_and_their_eV_above_it_on_the_structures_mesh": [["C to 1 Al; N to 1 Al (×3)", -0.02], ["C to 1 Al; N to 1 Al (×2)", 0.0], ["Ti to 1 Al; C to 1 Al; N to 1 Al (×3)", 0.12], ["C to 1 Al; N to 1 Al (×2)", 0.13]], "structure_Å": "Ti1 0.00 0.00 3.26; C2 0.31 2.36 2.29; H3 0.20 3.18 3.03; H4 -0.67 1.91 2.08; N5 1.24 1.35 2.73; C6 2.50 1.89 3.19; H7 3.00 2.45 2.37; H8 3.18 1.09 3.52; H9 2.34 2.61 4.01; C10 0.52 -3.09 2.91; H11 0.78 -3.21 3.97; H12 -0.56 -3.25 2.79; H13 1.03 -3.88 2.34; N14 0.92 -1.75 2.41; C15 2.38 -1.61 2.63; H16 2.77 -0.75 2.08; H17 2.63 -1.51 3.70; H18 2.91 -2.51 2.26; C19 -2.74 -1.26 2.74; H20 -2.99 -1.31 3.81; H21 -3.68 -1.32 2.16; H22 -2.15 -2.15 2.47; N23 -2.00 -0.02 2.39; C24 -2.89 1.11 2.73; H25 -3.91 0.92 2.33; H26 -3.01 1.23 3.82; H27 -2.54 2.06 2.32; C28 -1.35 -0.01 5.32; H29 -2.43 0.11 5.30; C30 -0.66 -1.23 5.28; H31 -1.10 -2.22 5.21; C32 0.73 -0.94 5.36; H33 1.53 -1.67 5.38; C34 0.89 0.46 5.43; H35 1.83 1.00 5.52; C36 -0.41 1.05 5.39; H37 -0.63 2.11 5.40; Al(s) 0.57 2.96 0.27; Al(s) 0.59 -1.76 0.32; Al(s) -1.72 -0.11 0.29"}, "run_times": ["a search for a fragment's poses with the learned potential PET-MAD (149 atoms): 1,530 s on 16 vCPUs (AMD EPYC).", "relaxations with a learned potential, and not DFT (149 atoms): 33 s on one shared H100.", "rev-vdW-DF2 relaxation of a slab, 5 runs (112 to 149 atoms): 58 to 1,388 s each on 16 vCPUs (AMD EPYC, Intel Xeon).", "rev-vdW-DF2 single point on a slab, with a search for lower electronic states, 4 runs (112 to 149 atoms): 32 to 823 s each on 16 vCPUs (AMD EPYC).", "r²SCAN+rVV10 single point on a slab, with a search for lower electronic states, 2 runs (112 to 149 atoms): 96 to 252 s each on 16 vCPUs (AMD EPYC, Intel Xeon).", "optB88-vdW single point on a slab, with a search for lower electronic states, 2 runs (112 to 149 atoms): 53 to 239 s each on 16 vCPUs (AMD EPYC, Intel Xeon).", "RPBE single point on a slab, with a search for lower electronic states, 2 runs (112 to 149 atoms): 35 to 80 s each on 16 vCPUs (AMD EPYC, Intel Xeon).", "rev-vdW-DF2 force constants of an adsorbate by finite differences in the DFT code, 7 runs (149 atoms): 1,063 to 6,830 s each on 16 vCPUs (AMD EPYC, Intel Xeon)."]}